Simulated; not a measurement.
{"formula": "ZnBeSe2", "space_group": "Cm", "property": "electronic permittivity and Born charges", "method": {"name": "HSE06 perturbation theory, with the ions held, on the structure from r²SCAN", "program": "dft", "known_error": "In our tests of HSE06 on 19 crystals without moments, the electronic permittivity was typically 2% from the measured one, and at worst 35% too low."}, "notes": ["The indices and the reflectance, at normal incidence, hold well below the gap and above the vibrations, and the polarisability is by Clausius and Mossotti's relation. A single permittivity is a mean over directions, and the single index and the reflectance follow from the mean electronic permittivity. The principal indices are listed lowest first, and the birefringence is their spread.", "Tensors have x along a and y in the plane of a and b, and a Born tensor is that of the atom at its site's listed position, with a row for each direction of the field. An element's sites are numbered in the structure's order.", "The structure's stability wasn't tested in HSE06.", "The remaining notes are on the crystal's structure and ground state.", "The gap in r²SCAN is typically 20 to 30% too narrow, by our tests."], "caution": "Some of these results are doubtful; see the notes after them.", "values": {"electronic_permittivity": 5.78, "refractive_index": 2.4, "principal_refractive_indices": [2.386, 2.402, 2.424], "birefringence": 0.038, "reflectance_below_the_gap": 0.17, "electronic_polarisability_Å3_per_formula_unit": 11.7, "electronic_permittivity_tensor": [[5.82, 0, 0.05], [0, 5.69, 0], [0.05, 0, 5.82]], "born_charges_e": [{"site": "Zn1", "mean": 1.95, "tensor": [[1.92, 0, 0.07], [0, 1.84, 0], [0.11, 0, 2.11]]}, {"site": "Zn2", "mean": 1.94, "tensor": [[1.94, 0, 0.05], [0, 1.85, 0], [0.02, 0, 2.02]]}, {"site": "Be1", "mean": 1.7, "tensor": [[1.84, 0, 0.01], [0, 1.78, 0], [-0.01, 0, 1.5]]}, {"site": "Be2", "mean": 1.71, "tensor": [[1.8, 0, 0.02], [0, 1.69, 0], [0.06, 0, 1.64]]}, {"site": "Se1", "mean": -1.81, "tensor": [[-1.7, 0, -0.08], [0, -1.91, 0], [-0.08, 0, -1.83]]}, {"site": "Se2", "mean": -1.79, "tensor": [[-1.88, 0, -0.06], [0, -1.83, 0], [-0.12, 0, -1.66]]}, {"site": "Se3", "mean": -1.84, "tensor": [[-2.04, 0, -0.01], [0, -1.7, 0], [-0.02, 0, -1.78]]}, {"site": "Se4", "mean": -1.87, "tensor": [[-1.87, 0, 0], [0, -1.72, 0], [0.04, 0, -2.0]]}]}, "structure": {"cell": {"a": 14.188, "b": 3.81, "c": 6.641, "beta": 117.47}, "sites": [["Zn", "2a", 0, 0, 0], ["Zn", "2a", 0.2423, 0, 0.9102], ["Be", "2a", 0.4933, 0, 0.4895], ["Be", "2a", 0.7495, 0, 0.4188], ["Se", "2a", 0.0499, 0, 0.6962], ["Se", "2a", 0.3108, 0, 0.3231], ["Se", "2a", 0.5685, 0, 0.2525], ["Se", "2a", 0.8082, 0, 0.7921]], "relaxed_in": "r²SCAN", "starting_structure": "a calculated one from the Alexandria database"}, "ground_state": {"method": "r²SCAN", "program": "dft", "energy_above_hull_meV_per_atom": 36, "magnetic_order": "none"}, "notes_on_the_results": {"notes": ["Those differ slightly, which adds to the error of any difference between the runs, and can by itself fail a check.", "The field's first k-mesh was too coarse, so HSE06's response is from a finer one."]}, "run_times": {"this_property": ["HSE06 single point (8 atoms, 16 k-points): 8 s on 16 vCPUs (Intel Xeon).", "HSE06 DFPT permittivity and Born charges with their ground state (8 atoms, 16 k-points): 2.7 min on 16 vCPUs (Intel Xeon).", "HSE06 DFPT permittivity and Born charges with their ground state (8 atoms, 72 k-points, further k-points of its own for the field's response): 8.4 min on 16 vCPUs (Intel Xeon).", "Together these used 3.0 vCPU-hours."]}}